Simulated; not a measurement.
{"formula": "C6H4Cl8N2P4", "space_group": "P2_1/c", "property": "relaxed structure and formation energy", "method": {"name": "r²SCAN+rVV10", "program": "dft", "known_error": "On molecular and organic crystals with hydrogen in our tests, none with a Hubbard U, it put 14 formation energies 0.1 eV per atom below their measured enthalpies, and made volumes 5% too small, on average. Its competing phases and elements may have used any of our builds. Put on one zero, their energies agreed within 0.13 meV per atom in nine of ten, but about one magnetic run in fifty ended in another state."}, "notes": ["The hull is built from a list of measured and predicted phases of these elements, in the same method. Most of those were relaxed by a learned potential and then loosely by DFT, which in a few left the potential's cell as it was.", "The cohesive energy is relative to free atoms, and not to free molecules.", "An organic compound can lie far above the hull and still keep, since its bonds change only over high barriers.", "The groups are judged by their atoms' distances, and leave out bonds to metals.", "A label such as C1 counts that element's sites, in the structure's order.", "The formation energy is relative to graphite, H₂ molecules, black P (measured enthalpies usually start from red P or else from white P, which lies higher), N₂ molecules and Cl₂ molecules.", "Our list of phases has no other structure of this formula, so none was compared.", "In a crystal of molecules, the gap in r²SCAN+rVV10 was typically 35 to 45% narrower than by G₀W₀ in our tests."], "values": {"formation_energy_eV_per_atom": -0.392, "energy_above_hull_meV_per_atom": 158, "cohesive_energy_eV_per_atom": 4.14, "band_gap_eV": 3.48, "gap_is_direct": false, "least_direct_gap_eV": 3.54, "density_g_per_cm3": 1.94, "volume_Å3_per_atom": 18.28, "magnetic_order": "none", "covalent_groups_of_non_metals_per_formula_unit": {"C6H4Cl8N2P4": 1}, "dimensions_of_bonding": 0, "is_polar": false, "nearest_neighbours_Å": {"C–H": 1.08, "C–C": 1.39, "C–N": 1.43, "P–N": 1.71, "P–Cl": 2.06}, "neighbours": {"C1": "2 C at 1.39 Å and 1 N at 1.43 Å", "C2 and C3": "1 H at 1.08 Å and 2 C at 1.39 Å (C–C–C 120°)", "H1 and H2": "1 C at 1.08 Å", "P1 and P2": "1 N at 1.71 Å and 2 Cl at 2.06 to 2.07 Å", "N": "1 C at 1.43 Å and 2 P at 1.71 Å", "Cl1, Cl2, Cl3 and Cl4": "1 P at 2.06 to 2.07 Å"}, "lowest_mixture_of_other_formulas": [{"formula": "PCl3", "space_group": "P2_12_12_1", "share_of_atoms": 0.278, "formation_energy_eV_per_atom": -0.875, "structure_is_by_analogy": true}, {"formula": "NH4Cl", "space_group": "P-43m", "share_of_atoms": 0.25, "formation_energy_eV_per_atom": -0.706, "structure_is_from": "the Materials Project"}, {"formula": "C", "share_of_atoms": 0.25}, {"formula": "PNCl2", "space_group": "P4_1", "share_of_atoms": 0.167, "formation_energy_eV_per_atom": -0.78, "structure_is_from": "our own calculations"}, {"formula": "P", "share_of_atoms": 0.056}], "energy_above_that_mixture_meV_per_atom": 158}, "measured": ["Measured at 100 K: a = 6.313 Å, b = 20.286 Å, c = 7.604 Å and β = 113.50° (Inorganic Chemistry, 2008; COD 4305763). The relaxed volume is 1.7% smaller. In the measured cell, the relaxed fractional coordinates put every atom but H within 0.07 Å of its measured place, and every H within 0.15 Å. A measured place of H is often rough, above all where it was found with X-rays, which hardly see H and put it too near the atom that it is bonded to.", "Measured: volume 18.60 Å³/atom (100 K, diffraction)."], "structure": {"cell": {"a": 6.302, "b": 20.183, "c": 7.541, "beta": 113.81}, "sites": [["C", "4e", 0.0417, 0.0617, 0.0871], ["C", "4e", 0.185, 0.5386, 0.5031], ["C", "4e", 0.2269, 0.0233, 0.0905], ["H", "4e", 0.3273, 0.5693, 0.5061], ["H", "4e", 0.4024, 0.0418, 0.1623], ["P", "4e", 0.1135, 0.1988, 0.0764], ["P", "4e", 0.1292, 0.1403, 0.414], ["N", "4e", 0.0853, 0.1255, 0.1786], ["Cl", "4e", 0.1547, 0.5956, 0.0669], ["Cl", "4e", 0.1841, 0.6993, 0.6785], ["Cl", "4e", 0.3517, 0.1733, 0.9621], ["Cl", "4e", 0.375, 0.0697, 0.5576]], "relaxed_in": "r²SCAN+rVV10", "before_relaxation": {"source": "a measured one from the Crystallography Open Database", "space_group": "P2_1/c", "cell": {"a": 6.313, "b": 20.286, "c": 7.604, "beta": 113.5}, "sites": [["C", "4e", 0.0412, 0.0614, 0.0857], ["C", "4e", 0.1848, 0.539, 0.5056], ["C", "4e", 0.2261, 0.0229, 0.0918], ["H", "4e", 0.31, 0.5658, 0.5092], ["H", "4e", 0.3798, 0.0387, 0.1544], ["P", "4e", 0.1102, 0.1976, 0.0719], ["P", "4e", 0.1241, 0.1398, 0.4082], ["N", "4e", 0.0842, 0.1255, 0.1762], ["Cl", "4e", 0.1562, 0.5945, 0.0752], ["Cl", "4e", 0.1814, 0.6962, 0.6786], ["Cl", "4e", 0.3473, 0.1727, 0.9601], ["Cl", "4e", 0.3684, 0.0707, 0.5506]]}}, "notes_on_the_results": {"notes": ["DFT reaches this structure both by itself and after a learned potential has taken the relaxation's first steps. No distortion of lower symmetry was looked for, except any that an order of spins or orbitals brings, so the crystal may be unstable against one.", "Through its 1 N and 2 Cl, each P shares a corner with 1 P (P–N–P 108°). That count leaves out C.", "The strongest bonds, judged by their lengths, form separate C₆H₄P₄N₂Cl₈ groups, and the shortest contact between those is H–H at 2.56 Å. Between atoms other than H it is C–Cl at 3.39 Å.", "No moments survive from a start with parallel spins.", "The band gap is indirect, from the zone-boundary point k = (0.5, 0, 0) to a point near k = (0.04, 0, 0.26). The least direct gap lies at a point near k = (0.07, 0, 0.24). Here k is in the reciprocal axes of the conventional cell."]}, "run_times": {"relaxation_and_ground_state": ["The learned potential PET-MAD, first guess at the structure, which DFT may not use (48 atoms): 15 s on 4 vCPUs (Intel Xeon).", "r²SCAN+rVV10 single point, 2 runs (48 atoms, 12 k-points, spin-polarised): 14 to 24 s each on 16 vCPUs (AMD EPYC).", "r²SCAN+rVV10 relaxation, 4 runs (48 atoms): from 15 s (10 k-points, 5 steps) to 40 s (60 k-points, 2 steps) on 16 vCPUs, summing to 1.8 min.", "r²SCAN+rVV10 single point with band energies, 3 runs (48 atoms, 12 k-points): from 8 s (bands at 11 k-points) to 55 s (bands at 66 k-points) on 16 vCPUs, summing to 95 s.", "Together these used 65 vCPU-minutes."]}}